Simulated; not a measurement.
{"formula": "CdZn3Se4", "space_group": "P-4m2", "property": "point defect", "of": {"defect": "Cd on Zn's site", "site": ["Zn", "2f", 0.5, 0.5, 0.2616]}, "method": {"name": "r²SCAN+rVV10 supercell at one k-point, searched from several starting structures in PBEsol, corrected for its size, and set against HSE06's band edges", "program": "VASP 6.6.1, with our DFT code for the band edges and the permittivity, and pydefect 0.10.1 for the correction", "known_error": "This sort of defect wasn't checked systematically, but donors' levels deeper than 0.1 eV were 0.4 eV from measured ones on average, and anion vacancies' 0.6 eV; formation energies were 0.5 eV off for Schottky and Frenkel pairs, nearly all in halides, and a like calculation of neutral oxygen vacancies was 0.8 eV off."}, "notes": ["Charges from +2 to −2 were calculated, in a supercell of 64 atoms whose images lie 11.5 Å apart. There, at one mean-value k-point, away from Γ, VASP relaxed 16 defect structures with PBEsol, and then, with r²SCAN+rVV10, the best at each charge that the defect held. A relaxation stops, often at its first step in the second functional, once it is predicted to gain under 4 meV more in the first or 8 meV in the second, and that gain is counted. One that runs out of steps may have up to 50 meV left. The size correction (after Kumagai and Oba) uses a static permittivity of 9.5 to 9.6 by axis. Of two sites it is on the one that is lowest at a charge of 0, by 0.01 eV in PBEsol. Its other charges were started only there, and on another site its levels may differ.", "An electron that might trap itself beside it wasn't sought. Only the nearest neighbours are listed, so longer bonds may be left out.", "The remaining notes are on the crystal's structure and ground state.", "The gap in r²SCAN+rVV10 is typically 20 to 30% too narrow, by our tests."], "caution": "Some of these results are doubtful; see the notes after them.", "values": {"host_band_gap_eV": 2.11, "stable_charges": [0], "transition_levels": [], "formation_energy_with_fermi_level_at_valence_band_top_eV": {"0": 0.08}, "formation_energy_with_fermi_level_in_mid_gap_eV": 0.08, "growth_for_these_energies": {"favours_the_defect": "most", "chemical_potentials_from_elements_at_0_K_eV": {"Cd": 0.0, "Zn": -0.2}, "in_equilibrium_with": ["the phases into which the crystal would decompose, in its place", "solid CdSe from the Materials Project"]}}, "structure": {"cell": {"a": 4.051, "c": 11.604}, "sites": [["Cd", "1a", 0, 0, 0], ["Zn", "1d", 0, 0, 0.5], ["Zn", "2f", 0.5, 0.5, 0.2616], ["Se", "2g", 0, 0.5, 0.1432], ["Se", "2g", 0, 0.5, 0.6192]], "relaxed_in": "r²SCAN+rVV10", "starting_structure": "a calculated one from the Alexandria database"}, "ground_state": {"method": "r²SCAN+rVV10", "program": "our DFT code", "energy_above_hull_meV_per_atom": 10, "magnetic_order": "none"}, "notes_on_the_results": {"notes": ["Aligned by the mean electrostatic potential, HSE06's valence-band top lies 0.31 eV below r²SCAN+rVV10's, and its conduction-band bottom 0.26 eV above r²SCAN+rVV10's, whose gap is 1.54 eV with the supercell's settings. Unless it is said below, a deep level stays put while those edges move, so its depth changes by that edge's shift.", "The defect is neutral at every Fermi level, with no level in the gap.", "At a charge of 0, it has 4 Se at 2.61 Å, where Zn had 4 Se at 2.45 Å.", "These energies put the crystal 10 meV per atom above its competing phases of other formulas, which is within the functional's error, so it is taken as level with them, which narrows the chemical potentials' range or fixes them.", "With the Fermi level at the valence-band top, the formation energy is 1.56 eV at a charge of +2. By these runs that charge is never stable, and in a larger cell the defect may not keep it."]}, "run_times": {"this_property": ["Our DFT code, r²SCAN single point, 2 runs (8 atoms): 9 s (50 k-points) and 14 s (196 k-points) on 4 vCPUs (AMD EPYC).", "Our DFT code, r²SCAN single point with band energies, 3 runs (8 atoms): from 7 s (50 k-points, bands at 3 k-points) to 16 s (50 k-points, bands at 58 k-points) on 4 vCPUs (AMD EPYC), summing to 33 s.", "Our DFT code, HSE06 single point (8 atoms, 50 k-points): 25 s on 16 vCPUs (AMD EPYC).", "Our DFT code, r²SCAN DFPT Γ-point phonons, permittivity and Born charges with their ground state (8 atoms, 100 k-points, 324-point k-mesh for the density and further k-points of its own for the field's response): 54 s on 16 vCPUs (AMD EPYC).", "pydefect, finite-size charge corrections, 14 runs: 2 to 3 s each on 4 vCPUs (AMD EPYC), summing to 39 s.", "Its runs, timed or not, include those on the perfect crystal, and any on an element, but not those behind its hull of competing phases."]}}